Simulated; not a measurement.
{"formula": "InSe3", "space_group": "P1", "property": "dielectric response", "method": {"name": "r²SCAN perturbation theory for the field, and r²SCAN+rVV10 finite displacements for the vibrations, at 0 K", "program": "dft", "known_error": "In our tests against measurements, in r²SCAN, electronic permittivities of main-group and closed-shell compounds were typically 4% too high (65 crystals), and static ones under 20 were 4% off (85, mostly measured at room temperature)."}, "notes": ["In our tests on crystals that have gaps under 1.5 eV and no Pb or Bi, the electronic permittivity was up to 40% off.", "The indices and the reflectance, at normal incidence, hold well below the gap and above the vibrations, and the polarisability is by Clausius and Mossotti's relation. A single permittivity is a mean over directions, and the single index and the reflectance follow from the mean electronic permittivity. The principal indices are listed lowest first, and the birefringence is their spread.", "Tensors have x along a and y in the plane of a and b, and a Born tensor is that of the atom at its site's listed position, with a row for each direction of the field. An element's sites are numbered in the structure's order.", "The listed frequencies are harmonic, at Γ and transverse, with each degenerate set given once. Stability away from Γ wasn't calculated.", "The static permittivity is for a cell that keeps its shape, so it leaves out any part from a piezoelectric strain."], "caution": "Some of these results are doubtful; see the notes after them.", "structure": {"cell": {"a": 4.102, "b": 7.622, "c": 8.078, "alpha": 67.22, "beta": 84, "gamma": 81}, "sites": [["In", "1a", 0, 0, 0], ["In", "1a", 0.4339, 0.4613, 0.7293], ["Se", "1a", 0.2597, 0.8247, 0.5396], ["Se", "1a", 0.4144, 0.5359, 0.2465], ["Se", "1a", 0.4706, 0.2672, 0.5252], ["Se", "1a", 0.5559, 0.9015, 0.8641], ["Se", "1a", 0.9059, 0.3609, 0.9621], ["Se", "1a", 0.9793, 0.7258, 0.347]], "relaxed_in": "r²SCAN+rVV10", "starting_structure": "a calculated one from the Alexandria database"}, "values": {"static_permittivity": 14.3, "electronic_permittivity": 8.53, "ionic_permittivity": 5.72, "refractive_index": 2.92, "principal_refractive_indices": [2.729, 2.888, 3.132], "birefringence": 0.403, "reflectance_below_the_gap": 0.24, "electronic_polarisability_Å3_per_formula_unit": 19.6, "static_permittivity_tensor": [[14.3, 0.3, 0.1], [0.3, 12.3, -5.2], [0.1, -5.2, 16.2]], "electronic_permittivity_tensor": [[8.35, 0.14, 0.63], [0.14, 7.96, -0.73], [0.63, -0.73, 9.29]], "born_charges_e": [{"site": "In1", "mean": 2.84, "tensor": [[3.11, -0.24, 0.48], [0.13, 2.44, -0.83], [0.02, -0.9, 2.96]]}, {"site": "In2", "mean": 2.53, "tensor": [[3.16, 0.1, -0.07], [-0.13, 1.72, -0.4], [0.01, -0.24, 2.7]]}, {"site": "Se1", "mean": -0.94, "tensor": [[-1.65, 0.15, 0.38], [0.35, -0.49, 0.15], [0.25, 0.44, -0.69]]}, {"site": "Se2", "mean": -0.63, "tensor": [[-1.34, -0.15, -0.38], [-0.1, -0.46, 0.19], [-0.47, -0.33, -0.11]]}, {"site": "Se3", "mean": 0.05, "tensor": [[-0.68, -0.03, 0.15], [-0.13, 0.09, -1.49], [0.31, -1.38, 0.74]]}, {"site": "Se4", "mean": -2.38, "tensor": [[-2.43, -0.27, -0.26], [-0.29, -1.98, 0.95], [-0.21, 0.74, -2.73]]}, {"site": "Se5", "mean": -1.92, "tensor": [[-2.54, 0.18, -0.01], [0.07, -1.61, 0.5], [0.19, 0.47, -1.6]]}, {"site": "Se6", "mean": 0.46, "tensor": [[2.36, 0.26, -0.29], [0.1, 0.28, 0.94], [-0.09, 1.2, -1.27]]}], "infrared_active_frequencies_cm-1": [44, 49, 51, 58, 65, 77, 94, 106, 107, 126, 153, 157, 163, 175, 194, 207, 218, 219, 223, 229, 237], "permittivity_that_each_adds": [0.68, 0.54, 0.49, 0.16, 0.37, 0.74, 0.25, 0.5, 0.14, 0.43, 0.37, 0.04, 0.15, 0.3, 0.04, 0.03, 0.14, 0.1, 0.13, 0.11, 0.01], "other_optical_frequencies_cm-1": [], "highest_polar_longitudinal_frequency_cm-1": 239}, "ground_state": {"method": "r²SCAN+rVV10", "program": "dft", "energy_above_hull_meV_per_atom": 85, "magnetic_order": "none"}, "notes_on_the_results": {"notes": ["Light that passes straight through the layers has indices of 2.860 and 3.118, which differ by 0.258. The least direct gap is only 0.93 eV in r²SCAN+rVV10, whose gaps are usually too narrow, so the electronic permittivity and the figures that grow with it may be too large. In our tests r²SCAN's ε∞ was 7% above measurement in GaAs, but 29% in Cu₂O, whose band edge has d states.", "For a field straight across the layers the static permittivity is 8.74. Of the 5.72 that the ions add to the mean permittivity, 0.74 comes from the vibration at 77 cm⁻¹ (kinetic energy 84% Se and 16% In), 0.68 from that at 44 cm⁻¹ (53% Se and 47% In) and 0.54 from that at 49 cm⁻¹ (65% Se and 35% In). The polar vibrations' mean frequency, weighted by what each adds and taken over inverse squares, is 70 cm⁻¹.", "The lowest optical vibration's kinetic energy is 53% Se and 47% In, and the highest one's 96% Se.", "The remaining notes are on the crystal's structure and ground state.", "Another structure of this formula, one from Alexandria in space group P1 too but with its atoms arranged differently, lies 22 meV per atom below the crystal.", "At its size, the gap in r²SCAN+rVV10 is typically 20 to 40% too narrow, by our tests, and can be under half the real one."]}, "run_times": {"this_property": ["r²SCAN+rVV10 finite-difference Γ-point phonons with their ground state (8 atoms, 96 k-points): 3.4 min on 16 vCPUs (AMD EPYC).", "r²SCAN DFPT permittivity and Born charges with their ground state (8 atoms, 96 k-points, further k-points of its own for the field's response): 89 s on 16 vCPUs (AMD EPYC).", "Together these used 77 vCPU-minutes."]}}